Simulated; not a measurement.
{"formula": "BaZrN2", "space_group": "P4/nmm", "property": "refractive index and optical absorption", "method": {"name": "r²SCAN by independent particles, moved to HSE06's gap, without excitons, local fields, phonons or spin–orbit coupling", "program": "dft", "known_error": "In our tests on 54 crystals with direct gaps over 1.2 eV, it missed the refractive index measured below the gap by 3% on average, while Abbe numbers were about a quarter too high, and absorption near the edge was often only half the measured."}, "notes": ["The onsets share the error of HSE06's gap. In our tests on 150 semiconductors to which it gave 1 to 4 eV, HSE06 missed the measured gap by 0.3 eV on average, and was up to about 1 eV too narrow in ionic ones.", "The remaining notes are on the crystal's structure and ground state.", "The gap in r²SCAN is typically 20 to 30% too narrow, by our tests."], "caution": "Some of these results are doubtful; see the notes after them.", "structure": {"origin_choice": 2, "cell": {"a": 4.17, "c": 8.401}, "sites": [["Ba", "2c", 0.25, 0.25, 0.3481], ["Zr", "2c", 0.25, 0.25, 0.9124], ["N", "2a", 0.75, 0.25, 0], ["N", "2c", 0.25, 0.25, 0.6754]], "relaxed_in": "r²SCAN", "starting_structure": "a calculated one from the Materials Project"}, "values": {"refractive_index_at_long_wavelengths": 2.53, "electronic_permittivity": 6.41, "refractive_index_at_589_nm": 2.9, "refractive_index_at_589_nm_by_polarisation": {"across c": 2.94, "along c": 2.83}, "birefringence_at_long_wavelengths": 0.149, "birefringence_at_589_nm": 0.114, "abbe_number": null, "onset_of_direct_absorption_at_1_per_μm_eV": 2.07, "onset_above_band_gap_eV": 0.01, "onset_of_direct_absorption_at_10_per_μm_eV": 2.97, "direct_absorption_at_589_nm_per_μm": 2.6, "efficiency_of_an_ideal_solar_cell_0.5_μm_thick_by_direct_absorption_percent": 20.8}, "ground_state": {"method": "r²SCAN", "program": "dft", "energy_above_hull_meV_per_atom": 0, "magnetic_order": "none"}, "notes_on_the_results": {"notes": ["Every transition is moved up by 0.60 eV, which makes the least direct gap 2.07 eV, as in HSE06. That is also its band gap, to within 0.02 eV.", "The transition across r²SCAN's least direct gap, at Z, is allowed: its Kane energy 2|p|²/m is 2.0 eV, as a mean over polarisations (3.1 across c and 0.00 along c). That is summed over the 2 transitions within about 0.03 eV of the lowest.", "Some polarisation reaches 1 per μm at 2.07 eV, and at 2.84 eV all of them do, a spread of 0.77 eV. By axis, it is first reached at 2.07 eV across c and 2.84 eV along c.", "Up to 9 eV, the mean ε₂, smoothed, has peaks of 7.9 at 5.5 eV and 8.1 at 7.2 eV.", "Light of 589 nm lies above the direct gap, so the index there is the real part of a complex one, which we haven't tested and which can change fast with the wavelength. The mean index rises by 0.0739 from 656 to 486 nm, for an Abbe number of 25.7, which doesn't count, since the crystal absorbs at or near those wavelengths.", "Sunlight (AM1.5G) offers 13.1 mA/cm² above the band gap of 2.07 eV, of which a film 500 nm thick on a mirror, with no reflection at its front, absorbs 12.8. With only the radiative loss of a perfect absorber with that gap, a film's efficiency would be 20.8%.", "Spin–orbit coupling, which is left out, narrows the band gap by 0.06 eV, and may move the onsets by as much.", "The remaining notes are on the crystal's structure and ground state.", "Learned potentials relaxed some other structures of this formula and put them higher, and DFT didn't calculate them, so one may still be lower."]}, "run_times": {"this_property": ["HSE06 single point with band energies (8 atoms, 128 k-points, bands at 1 k-point): 19 s on 16 vCPUs (AMD EPYC).", "r²SCAN single point with independent-particle optics, 2 runs (8 atoms, 128 k-points): 8 s (1 k-point for the optics, 32 empty bands) and 93 s (50 empty bands) on 4 vCPUs (Intel Xeon).", "Together these used 12 vCPU-minutes."]}}